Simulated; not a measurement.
{"reaction": "[Ga(H₂O)₆]³⁺ + C₅H₇O₂⁻ ⇌ [Ga(C₅H₇O₂)(H₂O)₄]²⁺ + 2 H₂O", "what": "Binding of C₅H₇O₂⁻, to give Ga(III) with 1 × acetylacetonate, at a net charge of +2", "ligand": {"name": "acetylacetonate", "as_a_neutral_molecule": "C₅H₈O₂", "SMILES_without_its_movable_protons,_and_with_its_donors_numbered": "CC(=[O:1])[CH-:3]C(C)=[O:2]"}, "about": "An equilibrium in water at 25 °C and infinite dilution, of the sort that decides what wet etches, cleans and polishes dissolve and keep in solution. A complex here has one central atom, and is given in its lowest form found, with whatever number of bound waters that has. Ions and ligands are crossed to fill series, so many of these species would really precipitate, polymerise or react further, or form too slowly to be seen, and none of that is considered.", "series": ["Binding of C₅H₇O₂⁻, to give M(III) with 1 × acetylacetonate, at a net charge of +2", "Binding of L, with a charge of −1, to give Ga(III) with 1 × L, at a net charge of +2", "Binding of C₅H₇O₂⁻, to give Ga(III) with n × acetylacetonate, at a net charge of +3 − n"], "method": {"solvent": "There are two models of the water, both inside a continuum. The fuller one gives each solute 12 explicit outer waters, beyond any that are bound to its centre. The other has no outer waters. The continuum has no hydrogen bonds, and hydrates small or highly charged ions too weakly, so without outer waters a reaction that neutralises charge is often too favourable by many powers of ten.", "structures": "The learned potential OrbMol-v2, with a cheap continuum and corrections from DFT, searched the number of bound waters, the donors, the protons' places, the shape and the conformation. The lowest forms were then relaxed in B3LYP-D4 by PySCF, in C-PCM water with SMD's radii, with def2-SVP on H to F, def2-TZVP on heavier atoms (less the main groups' f functions), and diffuse functions on N, chalcogens and halogens. They were ranked by their free energy in ωB97M-V, the main method, less 8 kJ/mol for each bound water, which is our estimate of its gain from outer waters. The lowest was given outer waters, as were any close second and any likely form with one or two more bound waters, which may last only among outer ones. The lowest of those was then taken, by that method and the potential's vibrations, or by DFT's own where those were in doubt. It's used in every method. The model with no outer waters uses the form from which that cluster was begun, which needn't be its own lowest. Except under its clusters, a species is described below as it is with no outer waters.", "outer_waters": "The learned potential searched about 250 arrangements of the outer waters on that form, and B3LYP-D4 relaxed the whole of the likeliest cluster in which the solute keeps its protons and ligands. Its vibrations are from one-sided differences of DFT's forces, less the potential's estimate of their anharmonic error. A solute X has the chemical potential of X(H₂O)₁₂, less that of (H₂O)₁₂ at a twelfth of the liquid's concentration. One minimum so stands for the liquid's many arrangements. Bound waters may come off as it relaxes, which leaves more than 12 outer ones, and those further ones are subtracted at water's own chemical potential. The solute's conformation isn't searched again among the waters, so it may keep an inner hydrogen bond that they would really open. A free ligand, or an ion with only water's ligands, usually has the mean of two or three independent searches. Any CCSD(T) value with outer waters is ωB97M-V's, plus what CCSD(T) changes in the reaction without them, in which each proton is for this counted as H₃O⁺ less H₂O. There is none if a species has another form among the waters.", "free_energies": "All methods share the terms for nuclear motion: a rigid rotor with B3LYP-D4's unscaled harmonic vibrations, from differences of its forces, with Grimme's free-rotor entropy for modes under about 100 cm⁻¹. Small imaginary wavenumbers, which waters' nearly free turns often give, count as real. The terms include the spin's multiplicity and the symmetry number, which for a complex and its clusters is that of its donors on the nearest ideal polyhedron, halved if it's chiral and its ligand isn't. A linear complex has the whole molecule's, if that is larger. Other forms, conformers and orbital degeneracy aren't counted. Solutes are at 1 mol/L, and water is the pure liquid.", "energies": "Final energies are single points by PySCF, in the def2-TZVPD basis with density fitting, in SMD's continuum of water at 25 °C, with SMD18's radii for Br and I and at least 2 Å for each metal. Elements past Kr have def2's scalar-relativistic core potentials, and there is no other relativity, no spin–orbit coupling and no counterpoise correction. The second continuum is C-PCM, with 1.2 times the van der Waals radii (1.32 Å for H, and at least 2.4 Å for metals) and no surface tensions. The values in a vacuum are on the same structures. There most ions with two or more negative charges don't bind their last electrons, which only the basis holds in. CCSD(T) is a composite estimate of its basis limit in a vacuum, with ωB97M-V's solvation energy added: Hartree–Fock in quadruple zeta, MP2's correlation extrapolated from triple and quadruple zeta (both by PySCF), and Psi4's DLPNO-CCSD(T) less its local MP2 in triple zeta, with its normal cut-offs, but for a tight one on pairs and looser ones on triples. The bases are jun-cc-pV(n+d)Z for H, B to F and Al to Cl, cc-pwCVnZ for the d block, and aug-cc-pwCVnZ less its highest diffuse shell for the heavier p block, with core potentials from Cu on. The d block's outer cores and the heavier p block's d shells are correlated, and other cores are frozen. On 14 small reactions of ours, the local approximation was 0.014 eV (0.6% of their mean size) from canonical CCSD(T) on average, and at most 0.04 eV (3%), and bound every complex a little too weakly.", "water": "With outer waters, a water molecule's chemical potential is the step from (H₂O)₁₂ to (H₂O)₁₃, by the means of about 16 searches of each. Without them, it's that of one molecule in the continuum, at 55.34 mol/L.", "properties": "Charges, spins and Wiberg's bond orders are of ωB97M-V's orbitals in SMD, in intrinsic atomic orbitals that are built on the free atoms' Hartree–Fock orbitals. The frontier levels are that calculation's too, where the lowest empty one is often a diffuse state, and the dipole is about the centre of mass.", "tests": "Of 464 species that were searched again with twice the starts, 13 came out over 14 kJ/mol lower with outer waters, which is 2.5 powers of ten in a constant, and 13 as much higher. The largest fall was 25 kJ/mol. Of 925 searches of outer waters on ions that had several, 1 ended over 25 kJ/mol above their middle one, or the lower of two. Such a stray is left out, but wouldn't be noticed in a complex with a ligand, which nearly always has only one. In 189 reactions with no outer waters, ωB97M-V/def2-QZVPPD was 2.9 kJ/mol from the main method on average (4.2% of their free energies' mean size). In 189 reactions with no outer waters, ωB97M-V by Psi4 was 0.9 kJ/mol from the main method on average (1.3% of their free energies' mean size).", "runs": "The runs below include those on rival forms, whose warnings needn't apply to the forms that are used."}, "results": [{"model": "with 12 outer waters", "equation": "[Ga(H₂O)₆]³⁺ + C₅H₇O₂⁻ ⇌ [Ga(C₅H₇O₂)(H₂O)₄]²⁺ + 2 H₂O", "known_error": "Against 553 binding constants that were measured, or follow from measured constants, ωB97M-V's values with 12 outer waters were 2.5 powers of ten off on average (50% of their mean size), with a mean error of +1.8. The other methods' average misses were: PBE0-D3(BJ) 3.3, r²SCAN-D4 2.9, CCSD(T) 2.5 (on 131). Between like-charged cases that differ only in the ion or the ligand, the 2741 changes were off by 67% of their measured mean size, and 92% of the 1754 of a power of ten or more had the right sign. Within one oxidation state, the 2708 changes were off by 67% of their measured mean size, and 92% of the 1736 of a power of ten or more had the right sign. The check of ωB97M-V, whose marks were 2 powers of ten, 50% and 85%, was missed. For the 172 with a ligand that we class, like this one, as binding by two donors, the mean error was +2.3, with a standard deviation of 1.8. For the 51 with this case's charges, the mean error was +0.3, with a standard deviation of 2.1. For the 7 with this ion, the mean error was +3.3, with a standard deviation of 3.2. For the 27 with this ligand, the mean error was +2.8, with a standard deviation of 1.5.", "scatter": "Independent searches of one solute's outer waters scatter by about 6 kJ/mol, which here is a standard deviation of about 1.3 in the value.", "log₁₀ K of binding": {"ωB97M-V": 11.8, "PBE0-D3(BJ)": 12.7, "r²SCAN-D4": 11.8, "CCSD(T)": 12.7}, "agreement": "The 4 methods agree in sign, and span 0.9, or 8% of ωB97M-V's value. They share the structures and the model of the water, whose errors aren't in that spread."}, {"model": "with no outer waters", "equation": "[Ga(H₂O)₆]³⁺ + C₅H₇O₂⁻ ⇌ [Ga(C₅H₇O₂)(H₂O)₄]²⁺ + 2 H₂O", "known_error": "Against 553 binding constants that were measured, or follow from measured constants, ωB97M-V's values with no outer waters were 9.3 powers of ten off on average (185% of their mean size), with a mean error of +9.3. The other methods' average misses were: PBE0-D3(BJ) 10.0, r²SCAN-D4 10.1, LC-ωPBE-D3(BJ) 10.4, CCSD(T) 9.1 (on 188). Between like-charged cases that differ only in the ion or the ligand, the 2741 changes were off by 121% of their measured mean size, and 93% of the 1754 of a power of ten or more had the right sign. Within one oxidation state, the 2708 changes were off by 120% of their measured mean size, and 93% of the 1736 of a power of ten or more had the right sign. The check of ωB97M-V, whose marks were 2 powers of ten, 50% and 85%, was missed. For the 172 with a ligand that we class, like this one, as binding by two donors, the mean error was +9.8, with a standard deviation of 4.6. For the 51 with this case's charges, the mean error was +10.5, with a standard deviation of 5.4. For the 7 with this ion, the mean error was +16.2, with a standard deviation of 8.6. For the 27 with this ligand, the mean error was +10.1, with a standard deviation of 3.0.", "log₁₀ K of binding": {"ωB97M-V": 24.5, "PBE0-D3(BJ)": 24.5, "r²SCAN-D4": 24.1, "LC-ωPBE-D3(BJ)": 25.1, "CCSD(T)": 25.4}, "agreement": "The 5 methods agree in sign, and span 1.3, or 5% of ωB97M-V's value. They share the structures and the model of the water, whose errors aren't in that spread.", "in_another_continuum": {"ωB97M-V in C-PCM": 34.4}}], "free_energy's_parts_kJ_per_mol": {"ωB97M-V energy in a vacuum": -1452.0, "ωB97M-V SMD solvation": 1326.5, "B3LYP-D4 nuclear motion, with spin and symmetry": -14.4, "total with no outer waters": -139.8, "ωB97M-V change to the model with outer waters": 72.3, "total with 12 outer waters": -67.5}, "species": [{"species": "[Ga(H₂O)₆]³⁺", "spin": "singlet", "coordination_number": 6, "shape": "octahedral", "bonds_to_the_centre": [{"donor": "H₂O", "B3LYP-D4_lengths_Å": [1.991, 1.992, 1.993, 1.997, 1.997, 1.997], "ωB97M-V_bond_orders": [0.4, 0.4, 0.4, 0.41, 0.41, 0.41]}], "ωB97M-V_charges_e": {"Ga": 1.45, "H₂O, on average": 0.26}, "most_positive_proton": {"on": "O", "ωB97M-V_charge_e": 0.459, "B3LYP-D4_bond_length_Å": 0.974}, "ωB97M-V_levels_eV": {"highest filled": -13.334, "lowest empty": 0.024}, "ωB97M-V_dipole_D": 5.44, "ωB97M-V_SMD_solvation_energy_kJ_per_mol": -2002.0, "CCSD_T1_diagnostic": 0.0099, "B3LYP-D4_zero_point_energy_kJ_per_mol": 399.4, "symmetry_number": 24, "searched": {"relaxations by the learned potential": 264, "constitutions ranked by DFT": 7, "forms that DFT began to relax": 4}, "its_clusters_with_outer_waters": [{"hydrogen_bonds_given_to_the_outer_waters": 12, "hydrogen_bonds_taken_from_them": 1, "ωB97M-V_charge_on_them_e": 1.03, "B3LYP-D4_bonds_to_the_centre_Å": {"H₂O": [1.981, 1.985, 1.989, 1.994, 2.031, 2.034]}, "ωB97M-V_chemical_potential_less_that_with_no_outer_waters_kJ_per_mol": -91.6}, {"hydrogen_bonds_given_to_the_outer_waters": 12, "hydrogen_bonds_taken_from_them": 2, "ωB97M-V_charge_on_them_e": 1.04, "B3LYP-D4_bonds_to_the_centre_Å": {"H₂O": [1.981, 1.982, 1.991, 1.997, 2.013, 2.026]}, "ωB97M-V_chemical_potential_less_that_with_no_outer_waters_kJ_per_mol": -92.7}, {"hydrogen_bonds_given_to_the_outer_waters": 12, "hydrogen_bonds_taken_from_them": 1, "ωB97M-V_charge_on_them_e": 1.04, "B3LYP-D4_bonds_to_the_centre_Å": {"H₂O": [1.988, 1.988, 1.991, 1.993, 2.008, 2.031]}, "ωB97M-V_chemical_potential_less_that_with_no_outer_waters_kJ_per_mol": -103.5}]}, {"species": "C₅H₇O₂⁻", "spin": "singlet", "ωB97M-V_most_negative_donor's_charge_e": -0.73, "ωB97M-V_levels_eV": {"highest filled": -7.917, "lowest empty": 1.159}, "ωB97M-V_dipole_D": 3.38, "ωB97M-V_SMD_solvation_energy_kJ_per_mol": -252.1, "CCSD_T1_diagnostic": 0.0166, "B3LYP-D4_zero_point_energy_kJ_per_mol": 285.4, "symmetry_number": 1, "searched": {"relaxations by the learned potential": 176, "constitutions ranked by DFT": 1, "forms that DFT began to relax": 3}, "its_clusters_with_outer_waters": [{"hydrogen_bonds_given_to_the_outer_waters": 0, "hydrogen_bonds_taken_from_them": 6, "ωB97M-V_charge_on_them_e": -0.41, "ωB97M-V_chemical_potential_less_that_with_no_outer_waters_kJ_per_mol": -14.3}, {"hydrogen_bonds_given_to_the_outer_waters": 0, "hydrogen_bonds_taken_from_them": 5, "ωB97M-V_charge_on_them_e": -0.37, "ωB97M-V_chemical_potential_less_that_with_no_outer_waters_kJ_per_mol": -11.1}, {"hydrogen_bonds_given_to_the_outer_waters": 0, "hydrogen_bonds_taken_from_them": 5, "ωB97M-V_charge_on_them_e": -0.37, "ωB97M-V_chemical_potential_less_that_with_no_outer_waters_kJ_per_mol": -7.1}]}, {"species": "[Ga(C₅H₇O₂)(H₂O)₄]²⁺", "spin": "singlet", "coordination_number": 6, "shape": "octahedral", "opposite_each_other": ["H₂O and H₂O", "H₂O and carbonyl O of C₅H₇O₂", "H₂O and carbonyl O of C₅H₇O₂"], "bonds_to_the_centre": [{"donor": "carbonyl O of C₅H₇O₂", "B3LYP-D4_lengths_Å": [1.92, 1.924], "ωB97M-V_bond_orders": [0.49, 0.48]}, {"donor": "H₂O", "B3LYP-D4_lengths_Å": [2.014, 2.025, 2.035, 2.042], "ωB97M-V_bond_orders": [0.38, 0.38, 0.37, 0.37]}], "ωB97M-V_charges_e": {"Ga": 1.37, "C₅H₇O₂": -0.33, "H₂O, on average": 0.24}, "most_positive_proton": {"on": "O", "ωB97M-V_charge_e": 0.454, "B3LYP-D4_bond_length_Å": 0.973}, "ωB97M-V_levels_eV": {"highest filled": -9.425, "lowest empty": 0.196}, "ωB97M-V_dipole_D": 9.59, "ωB97M-V_SMD_solvation_energy_kJ_per_mol": -865.9, "CCSD_T1_diagnostic": 0.0135, "B3LYP-D4_zero_point_energy_kJ_per_mol": 559.8, "symmetry_number": 2, "searched": {"relaxations by the learned potential": 660, "constitutions ranked by DFT": 44, "forms that DFT began to relax": 6}, "B3LYP-D4_harmonic_wavenumbers_cm⁻¹": "43 54 79 89 99 104 116 140 143 164 165 168 174 199 205 216 221 255 270 273 327 371 386 420 434 465 478 483 498 513 572 609 673 692 701 726 730 741 823 959 972 1026 1032 1037 1045 1215 1307 1349 1357 1372 1418 1418 1435 1437 1564 1576 1582 1586 1589 1592 3036 3036 3111 3111 3166 3167 3231 3718 3720 3721 3725 3790 3791 3793 3794", "B3LYP-D4_atoms_Å": "Ga 0.000 0.000 0.000; C -2.823 0.996 2.968; C -2.242 0.316 1.768; O -1.036 0.674 1.469; C -2.989 -0.631 1.053; C -2.551 -1.323 -0.088; C -3.446 -2.311 -0.768; O -1.389 -1.174 -0.630; H -3.846 0.662 3.181; H -2.815 2.086 2.802; H -2.179 0.798 3.841; H -3.994 -0.846 1.410; H -3.598 -1.997 -1.814; H -2.944 -3.292 -0.796; H -4.417 -2.406 -0.267; O 1.580 1.162 0.506; O -0.618 1.507 -1.220; O 0.867 -1.415 1.190; O 1.129 -0.635 -1.543; H 1.994 0.955 1.362; H 1.421 2.122 0.498; H 0.037 1.877 -1.838; H -1.034 2.263 -0.770; H 0.307 -1.720 1.926; H 1.180 -2.217 0.734; H 2.093 -0.646 -1.412; H 0.883 -1.495 -1.928", "its_clusters_with_outer_waters": [{"hydrogen_bonds_given_to_the_outer_waters": 8, "hydrogen_bonds_taken_from_them": 3, "ωB97M-V_charge_on_them_e": 0.62, "B3LYP-D4_bonds_to_the_centre_Å": {"carbonyl O of C₅H₇O₂": [1.948, 1.973], "H₂O": [1.991, 2.004, 2.026, 2.029]}, "ωB97M-V_chemical_potential_less_that_with_no_outer_waters_kJ_per_mol": -52.5}], "the_first_cluster's_B3LYP-D4_atoms_Å": "Ga 0.000 0.000 0.000; C -3.450 -0.089 2.474; C -2.593 -0.321 1.266; O -1.369 0.050 1.385; C -3.141 -0.910 0.112; C -2.441 -1.204 -1.066; C -3.136 -1.875 -2.212; O -1.193 -0.940 -1.260; H -4.483 -0.426 2.324; H -3.442 0.985 2.718; H -3.009 -0.618 3.334; H -4.195 -1.179 0.144; H -3.060 -1.234 -3.105; H -2.615 -2.818 -2.446; H -4.191 -2.082 -1.996; O 1.243 1.007 1.206; O -0.725 1.766 -0.677; O 0.616 -1.764 0.688; O 1.427 0.020 -1.441; H 2.056 0.529 1.540; H 1.542 1.913 0.868; H -0.129 2.204 -1.335; H -0.848 2.439 0.057; H 0.909 -1.839 1.644; H 1.255 -2.285 0.119; H 2.341 -0.191 -1.085; H 1.257 -0.660 -2.147; O 4.412 4.248 1.030; H 5.105 3.630 0.752; H 4.526 4.323 1.991; O 1.284 2.692 -2.251; H 1.562 1.754 -2.284; H 1.272 3.014 -3.166; O 0.646 -2.028 -2.988; H -0.229 -1.828 -2.590; H 0.524 -2.016 -3.949; O -0.774 3.624 1.241; H 0.171 3.799 1.045; H -0.744 3.143 2.093; O -0.358 -0.549 4.722; H -0.302 0.372 4.369; H -0.115 -0.478 5.657; O 3.774 -0.754 -0.488; H 4.607 -0.378 -0.808; H 3.760 -0.624 0.491; O 1.685 -4.509 4.118; H 1.492 -5.168 3.432; H 2.584 -4.723 4.414; O 1.419 -1.937 3.196; H 1.521 -2.858 3.536; H 0.787 -1.468 3.800; O 2.285 -3.085 -0.922; H 1.807 -2.894 -1.755; H 2.987 -2.401 -0.883; O 3.309 -0.360 2.167; H 3.882 0.082 2.811; H 2.747 -1.005 2.673; O -0.088 1.927 3.495; H 0.554 2.459 3.991; H 0.421 1.557 2.738; O 1.888 3.399 0.365; H 2.800 3.706 0.588; H 1.832 3.341 -0.612"}], "run_times": ["a search by a learned potential (OrbMol-v2, with a cheap continuum), with single points by B3LYP-D4 in C-PCM water in PySCF, 3 runs (3 to 22 atoms): 18 to 231 s each on 8 vCPUs (AMD EPYC).", "relaxation of the likeliest forms by B3LYP-D4 in C-PCM water, in PySCF, 2 runs (19 to 27 atoms): 287 to 1,039 s each on 8 vCPUs (AMD EPYC).", "a search by a learned potential (OrbMol-v2, with a cheap continuum), with single points and forces by B3LYP-D4 in C-PCM water in PySCF (22 atoms): 124 s on 8 vCPUs (Intel Xeon).", "relaxation of the likeliest forms by B3LYP-D4 in C-PCM water, in PySCF, 2 runs (3 to 14 atoms): 17 to 129 s each on 4 vCPUs (AMD EPYC).", "vibrations by B3LYP-D4 in C-PCM water, in PySCF, 2 runs (3 to 14 atoms): 5 to 218 s each on 4 vCPUs (AMD EPYC).", "def2-TZVPD single points in PySCF, in four functionals in SMD water, and in ωB97M-V also in C-PCM and a vacuum, 9 runs (3 to 27 atoms): 11 to 1,204 s each on 4 vCPUs (AMD EPYC, Intel Xeon).", "vibrations by B3LYP-D4 in C-PCM water, in PySCF, 2 runs (19 to 27 atoms): 291 to 1,073 s each on 16 vCPUs (AMD EPYC, Intel Xeon).", "a search of outer waters by a learned potential (OrbMol-v2, with a cheap continuum), 7 runs (50 to 63 atoms): 715 to 1,559 s each on 32 vCPUs (AMD EPYC, Intel Xeon).", "relaxation with outer waters by B3LYP-D4 in C-PCM water, in PySCF, 7 runs (50 to 63 atoms): 524 to 1,134 s each on 16 vCPUs (AMD EPYC, Intel Xeon).", "vibrations with outer waters by B3LYP-D4 in C-PCM water, in PySCF, 15 runs (50 to 63 atoms): 952 to 2,632 s each on 32 vCPUs (AMD EPYC, Intel Xeon).", "def2-TZVPD single points in PySCF, in three functionals in SMD water, 6 runs (50 to 55 atoms): 912 to 1,220 s each on 16 vCPUs (AMD EPYC).", "a search by a learned potential (OrbMol-v2, with a cheap continuum), with single points by B3LYP-D4 in C-PCM water in PySCF (30 atoms): 503 s on 16 vCPUs (AMD EPYC).", "a search by a learned potential (OrbMol-v2, with a cheap continuum), with single points and forces by B3LYP-D4 in C-PCM water in PySCF, 2 runs (30 atoms): 490 to 586 s each on 16 vCPUs (AMD EPYC).", "def2-TZVPD single points in PySCF, in three functionals in SMD water (63 atoms): 1,227 s on 32 vCPUs (AMD EPYC)."]}